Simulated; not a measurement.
{"formula": "CaY2Zn3", "space_group": "P4/mmm", "property": "optical response and colour of a metal", "method": {"name": "r²SCAN", "program": "dft", "known_error": "In our tests on 21 metals, its reflectance near 633 nm missed the measured one by 4 percentage points in the median, but by 19 to 28 in copper, TiN and AuAl₂, and in an earlier test by 38 in VN."}, "notes": ["The spectrum is that of independent particles, without local fields or spin–orbit coupling. The free electrons' damping isn't calculated, but taken as 0.1 eV. The transitions between bands are smeared by 0.1 eV, and their lifetimes, which would smooth peaks and dips, are left out.", "A reflectance is a flat surface's at normal incidence, and the colour is that of its mirror reflection in daylight. They and ε are means over polarisations. The film is free-standing and has that mean ε, and the sunlight is AM1.5G. The sphere is far smaller than the wavelength, and a value for a range is a mean over photon energy. The dip is the lowest clear local minimum from 390 to 750 nm, and its place is only rough.", "The lowest plasmon is taken as the first energy at which ε₁ rises through zero with an ε₂ under 2, or under 5 if that zero is sharp. The strongest peak of energy loss can lie far higher. Over 8 eV ε₁ often grazes zero, so the plasmon can be many eV wide, and another zero could have counted. Its energy hasn't been tested against measurement."], "structure": {"cell": {"a": 3.591, "c": 10.79}, "sites": [["Ca", "1a", 0, 0, 0], ["Y", "2g", 0, 0, 0.3365], ["Zn", "1d", 0.5, 0.5, 0.5], ["Zn", "2h", 0.5, 0.5, 0.1805]], "relaxed_in": "r²SCAN", "starting_structure": "a calculated one from the Alexandria database"}, "values": {"unscreened_plasma_energy_of_free_electrons_eV": 4.03, "least_unscreened_plasma_energy_over_polarisations_eV": 3.4, "polarisation_of_plasmon_and_onset": "across c", "lowest_plasmon_eV": 12.43, "interband_onset_eV": null, "reflectance_percent": {"450 nm": 49, "550 nm": 46, "633 nm": 53, "650 nm": 54}, "permittivity_at_633_nm": {"ε1": -3.1, "ε2": 14}, "dip_in_reflectance": {"wavelength_nm": 530, "reflectance_percent": 45}, "interband_ε2": {"0.5 eV": 44, "0.75 eV": 21, "1 eV": 26, "1.25 eV": 19, "1.5 eV": 17, "2 eV": 13, "3 eV": 12, "5 eV": 4.4}, "plasmonic_quality_−ε1/ε2_at_633_nm": 0.22, "colour_CIELAB": {"L*": 74, "a*": 5, "b*": -1, "C*": 5}, "sunlight_absorbed_by_an_opaque_piece_percent": 44, "daylight_through_a_10_nm_film_percent": 34, "width_of_hyperbolic_range_eV": 0.0, "absorption_of_a_small_sphere_in_water_um2_per_um3": {"400 to 700 nm": 19, "700 to 1350 nm": 7.4}, "mean_interband_ε2_from_800_to_2500_nm": 23}, "ground_state": {"method": "r²SCAN", "program": "dft", "energy_above_hull_meV_per_atom": 12, "magnetic_order": "none"}, "notes_on_the_results": {"notes": ["The free electrons' plasma energy is 4.03 eV (4.3 across c and 3.4 along c). The plasmon is given for light polarised across c, where the crystal conducts best. That polarisation's ε₁ first rises through zero at 2.19 eV, but with an ε₂ of 12 that is too damped to count as a plasmon. The lowest zero that is sharp, or has little loss, is the plasmon at 12.43 eV.", "For light polarised across c, the ε₂ of the transitions between bands is already over 1 at 0.3 eV, the lowest energy that is looked at, so no onset is given. A clear window, in which it stays under 1 just above the plasmon, is looked for only where the plasmon lies under 5 eV.", "The absorption of a small sphere of it in water has no strong, clear peak between 0.5 and 5 eV, but rises to 111 μm² per μm³ by 5 eV. The sphere's plasmon needs ε₁ near −3.5 and a small ε₂.", "From 2.20 eV to 2.56 eV, ε₁ is negative for one polarisation and positive for another, and that is the widest of several such stretches. But to count as hyperbolic it has to be larger in size than ε₂ in both, and no such range is 0.05 eV wide. Within that stretch it comes nearest at 2.30 eV, where ε is 0.86 + 13i across c and −0.76 + 11i along c."]}, "run_times": {"this_property": ["r²SCAN single point with independent-particle optics (6 atoms, 432 k-points, 55 empty bands, k·p interpolation between the k-points): 5.8 min on 4 vCPUs (AMD EPYC)."]}}